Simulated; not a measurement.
{"formula": "Hf4TiC5", "space_group": "I4/m", "property": "surface energy and work function", "of": {"face": "(1 1 0)", "terminations": ["HfC, with TiC at 1.01 Å beneath it as cut", "HfC, with HfC at 1.06 Å beneath it as cut"]}, "method": {"name": "r²SCAN on a slab", "program": "dft", "known_error": "In our r²SCAN tests, work functions were 0.2 eV too low on average and up to 0.7 (37 faces of 16 crystals), and five elements' mean surface energies within 21% of measurement; compounds' are untested."}, "notes": ["The surface stress is rough: in our test on one face of a metal, it went from 0.8 to 1.9 N/m with the mesh and the thickness.", "The cut breaks 21.2 Hf–C (2.28 to 2.33 Å) and 4.2 Ti–C (2.26 Å) bonds per nm², for the two new faces together.", "The slab's two sides differ, so its energy and stress are their means, and any pair of numbers is in the order of the terminations.", "The slab is bare and stoichiometric. A learned potential (PET-OMat) chose its cut and starting positions, from which r²SCAN relaxed it, with its middle held. A reconstruction may have been missed, and no other thickness was tried.", "The values leave out spin–orbit coupling."], "structure": {"cell": {"a": 7.248, "c": 4.592}, "sites": [["Hf", "8h", 0.2013, 0.3999, 0], ["Ti", "2a", 0, 0, 0], ["C", "2b", 0, 0, 0.5], ["C", "8h", 0.0987, 0.7049, 0]], "relaxed_in": "r²SCAN", "starting_structure": "a calculated one from the Alexandria database", "slab": {"atoms": 30, "thickness_A": 15.4, "surface_cell": {"a": 4.59, "b": 5.62, "gamma": 65.9}}}, "values": {"mean_surface_energy_J_per_m2": 2.7, "work_function_eV": [3.69, 3.78], "mean_tensile_surface_stress_averaged_over_directions_N_per_m": 1.0, "outer_atoms_move_out_from_slab_middle_A": [{"Hf": -0.08, "C": -0.08}, {"Hf": -0.12, "C": -0.09}]}, "ground_state": {"method": "r²SCAN", "program": "dft", "energy_above_hull_meV_per_atom": 34, "magnetic_order": "none"}, "run_times": {"this_property": ["The learned potential PET-OMat, first guess at the structure, which DFT may not use (10 atoms): 7 s on 4 vCPUs (Intel Xeon).", "The learned potential PET-OMat, screening and relaxations of candidate slabs, 3 runs (at most 112 atoms): from 47 s (1 face) to 2.1 min (14 faces) on 16 vCPUs (AMD EPYC), summing to 3.7 min.", "r²SCAN relaxation in a fixed cell (50 atoms, 25 k-points, cell with vacuum, 4 steps): 1.7 min on 4 vCPUs (Intel Xeon 6975P-C).", "r²SCAN single point (50 atoms, 64 k-points, cell with vacuum): 46 s on 16 vCPUs (AMD EPYC).", "r²SCAN single point (10 atoms, 1,856 k-points): 5 s on one H100 GPU.", "r²SCAN relaxation in a fixed cell, 3 runs (cell with vacuum): from 79 s (30 atoms, 40 k-points, 6 steps) to 1.8 min (60 atoms, 24 k-points, 5 steps) on 16 vCPUs (Intel Xeon), summing to 4.5 min.", "r²SCAN single point, 6 runs: from 47 s (30 atoms, 144 k-points, cell with vacuum) to 2.8 min (60 atoms, 48 k-points, cell with vacuum) on 16 vCPUs, summing to 8.3 min.", "Together these used 4.7 vCPU-hours and 5 s of an H100.", "These runs were for 4 cuts of its faces together."]}}